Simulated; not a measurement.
{"formula": "Cu2HgSiTe2Se2", "space_group": "Fmm2", "property": "Bader charges", "method": {"name": "r²SCAN+rVV10, with Bader's analysis of the density", "program": "our DFT code", "known_error": "In our tests on over 100 crystals, our DFT code's and VASP's mean charges of an element differed by 0.01 e in the median, and by about 0.3 e at most, in perchlorates, where our DFT code's match a calculation with all the electrons."}, "notes": ["A Bader charge is not an oxidation state: in a salt it's usually smaller, and in an alloy it also counts how the atoms share the space.", "Our own script averages the atoms' charges, and gives any maximum of the density on a bond between two like atoms of a non-metal or metalloid to those atoms.", "The values leave out spin–orbit coupling.", "The remaining notes are on the crystal's structure and ground state.", "r²SCAN+rVV10 puts Cu's and Ag's filled d levels too high, so such a compound's gap is typically 0.6 to 1.1 eV too narrow, and can close.", "With spin–orbit coupling a gap in r²SCAN+rVV10 is usually too narrow, so it needn't be nearer the real one than the gap without."], "values": {"mean_charges_e": {"Cu": 0.32, "Hg": 0.27, "Si": 1.46, "Te": -0.34, "Se": -0.85}, "mean_basin_volumes_Å3": {"Cu": 16.0, "Hg": 27.2, "Si": 13.0, "Te": 34.0, "Se": 29.3}}, "structure": {"cell": {"a": 8.385, "b": 8.45, "c": 11.228}, "sites": [["Cu", "8b", 0.25, 0.25, 0], ["Hg", "4a", 0, 0, 0.2388], ["Si", "4a", 0, 0, 0.7257], ["Te", "8c", 0, 0.2257, 0.873], ["Se", "8d", 0.2225, 0, 0.6039]], "relaxed_in": "r²SCAN+rVV10", "starting_structure": "a calculated one from the Open Quantum Materials Database"}, "ground_state": {"method": "r²SCAN+rVV10", "program": "our DFT code", "energy_above_hull_meV_per_atom": 37, "magnetic_order": "none"}, "run_times": {"this_property": ["Our DFT code, r²SCAN+rVV10 single point with Bader charges (8 atoms, 200 k-points): 42 s on 4 vCPUs (AMD EPYC)."]}}